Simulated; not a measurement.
{"formula": "BaAu2SiSeS3", "space_group": "P1", "property": "Pockels effect", "method": {"name": "r²SCAN perturbation theory for χ⁽²⁾, the Raman tensors and the Born charges, and r²SCAN+rVV10 finite displacements for the vibrations at Γ, in a clamped cell at 0 K and at low optical frequency", "program": "The DFT code, with our own scripts for combining those by Veithen, Gonze and Ghosez's formula", "known_error": "In our tests on three crystals whose gaps in r²SCAN are under 1.5 eV, CdSe's r was 0.9 times the measured one, GaAs's 1.4 times, and CuCl's had the wrong sign."}, "notes": ["r is in Voigt's notation, with x along a and y in the plane of a and b. Symmetry gives the entries that aren't listed, and all change sign in the inverted crystal.", "Each largest value is over all polarisations of the light and directions of the field. The field's sense, which isn't given, is the one that makes r positive, and its parts' signs follow that.", "A field E changes the refractive index n by −n³rE/2.", "The electrons' and the ions' parts are given for the six largest entries only.", "The values leave out spin–orbit coupling."], "caution": "The crystal's structure or ground state is in some doubt; see the notes after the results.", "structure": {"cell": {"a": 6.352, "b": 6.367, "c": 6.447, "alpha": 77.94, "beta": 60.27, "gamma": 61.08}, "sites": [["Ba", "1a", 0, 0, 0], ["Au", "1a", 0.4895, 0.3261, 0.6818], ["Au", "1a", 0.5009, 0.692, 0.3294], ["Si", "1a", 0.9874, 0.5014, 0.5129], ["Se", "1a", 0.3658, 0.4876, 0.1703], ["S", "1a", 0.0194, 0.5103, 0.827], ["S", "1a", 0.6451, 0.8274, 0.5206], ["S", "1a", 0.9611, 0.1812, 0.5011]], "relaxed_in": "r²SCAN+rVV10", "starting_structure": "a calculated one from the Open Quantum Materials Database"}, "values": {"largest_r_pm_per_V": 6.25, "largest_n3r_pm_per_V": 90.5, "largest_n3r_over_the_permittivity_along_the_field_pm_per_V": 7.11, "of_the_largest_r": {"light_polarised": "at θ = 2° from z and φ = −43° from x", "field": "at θ = 86° from z and φ = 176° from x", "electrons_part_pm_per_V": 1.03, "ions_part_pm_per_V": 5.22, "clamped_permittivity_along_the_field": 12.8, "vibrations_that_give_most": [{"frequency_cm-1": 34, "part_pm_per_V": 6.01, "kinetic_energy": "54% on Ba and 28% on Au"}, {"frequency_cm-1": 52, "part_pm_per_V": -1.31, "kinetic_energy": "79% on Au and 19% on Ba"}]}, "r_pm_per_V": {"r31": -6.2, "r21": 5.48, "r53": -1.38, "r62": 1.17, "r33": 0.56, "r32": 0.44, "r12": 0.44, "r41": 0.31, "r51": -0.3, "r42": -0.29, "r63": 0.25, "r43": 0.21, "r23": -0.21, "r13": 0.2, "r52": -0.18, "r61": 0.1, "r22": 0.09, "r11": -0.03}, "electrons_parts_pm_per_V": {"r31": -0.99, "r21": 0.93, "r53": -0.87, "r62": 0.79, "r33": 0.41, "r32": 0.16}, "ions_parts_pm_per_V": {"r31": -5.21, "r21": 4.55, "r53": -0.51, "r62": 0.38, "r33": 0.15, "r32": 0.28}, "refractive_indices_for_light_polarised": {"at θ = 67° from z and φ = −91° from x": 2.38, "at θ = 24° from z and φ = 103° from x": 2.446, "at θ = 85° from z and φ = 1° from x": 2.612}}, "ground_state": {"method": "r²SCAN+rVV10", "program": "dft", "energy_above_hull_meV_per_atom": 68, "magnetic_order": "none"}, "notes_on_the_results": {"notes": ["The electrons' response keeps r²SCAN's own gap, which is about 1.2 eV on its k-mesh, though a mesh can miss the band edges. The cell is clamped, as above its acoustic resonances, so the part that a piezoelectric strain adds is left out.", "An assumed error of 0.06 eV/Å² in the force constants could change the largest r by about 0.96 pm/V.", "The product n³r is largest for about the same light and field as r.", "The ratio of n³r to the clamped permittivity along the field is largest for about the same light and field as r.", "The remaining notes are on the crystal's structure and ground state.", "At its size, the gap in r²SCAN+rVV10 is typically 20 to 40% too narrow, by our tests, and can be under half the real one."]}, "run_times": {"this_property": ["r²SCAN DFPT Raman tensors and χ⁽²⁾ with their ground state (8 atoms, 4×4×4 k-mesh, 6×6×6 k-mesh for the density and further k-points of its own for the field's response): 12 min on 16 vCPUs (Intel Xeon).", "r²SCAN+rVV10 finite-difference Γ-point phonons with their ground state (8 atoms, 120 k-points): 3.4 min on 16 vCPUs (Intel Xeon).", "r²SCAN DFPT permittivity and Born charges with their ground state (8 atoms, 120 k-points, further k-points of its own for the field's response): 79 s on 16 vCPUs (Intel Xeon).", "Together these used 4.4 vCPU-hours."]}}